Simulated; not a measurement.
{"formula": "Tl2SrNpSe4", "space_group": "P2/m", "property": "effective masses", "method": {"name": "r²SCAN+rVV10 without spin–orbit coupling or phonons, as the bare bands' conductivity masses, averaged over each edge's carriers at 300 K", "program": "The DFT code and BoltzTraP2 26.3.1", "known_error": "We have no test on magnets or on bands as narrow as its electrons', whose masses depend strongly on the functional, and whose real carriers often hop as small polarons."}, "notes": ["A carrier's mass is the harmonic mean over directions.", "The distance to the next band is the least at one k-point, among the states within 0.1 eV of the edge.", "The moments are held in their order, which a real crystal may have lost at 300 K. Another order, even of nearly the same energy, can halve or double a heavy mass.", "Values are capped at 50 mₑ. A heavier mass is only rough, and the interpolation's noise can make it far too light.", "In reality an actinide's 5f bands are much changed by spin–orbit coupling and by correlation, which are left out, so the figures for any edge that is made of them are only a rough guide.", "The remaining notes are on the crystal's structure and ground state.", "A partly filled 5f shell has several states in r²SCAN, and a calculation can end in one that is up to 0.1 eV per atom above the lowest, with another gap and another ranking of the magnetic orders.", "The ground state's moments on neptunium are the spins alone, without the orbital moments that spin–orbit coupling brings. The real moments on neptunium, and their order, may be quite different, or they may vanish.", "r²SCAN puts the filled 5f levels of neptunium too high and the empty ones too low, so the real gap may be much wider than r²SCAN's.", "r²SCAN+rVV10 can choose the wrong magnetic order, or give one to a crystal that really has none."], "caution": "Some of these results are doubtful; see the notes after them.", "values": {"electron_mass_mₑ": 3.5, "electron_masses_by_direction_mₑ": {"along b": 2.4, "at 2° from a": 2.4, "at 2° from the normal to the ab plane": "over 50"}, "electron_density_of_states_mass_mₑ": 3.1, "effective_density_of_conduction_states_at_300_K_per_cm3": 1.4e+20, "distance_to_the_next_conduction_band_of_its_spin_eV": 0.0, "hole_mass_mₑ": 0.53, "hole_masses_by_direction_mₑ": {"at 8° from the normal to the ab plane": 0.33, "along b": 0.58, "at 8° from a": 1.1}, "hole_density_of_states_mass_mₑ": 0.57, "effective_density_of_valence_states_at_300_K_per_cm3": 1.1e+19, "distance_to_the_next_valence_band_of_its_spin_eV": 0.49}, "structure": {"cell": {"a": 7.461, "b": 4.293, "c": 7.994, "beta": 107.8}, "sites": [["Tl", "1a", 0, 0, 0], ["Tl", "1e", 0.5, 0.5, 0], ["Sr", "1f", 0, 0.5, 0.5], ["Np", "1g", 0.5, 0, 0.5], ["Se", "2m", 0.265, 0, 0.713], ["Se", "2n", 0.2831, 0.5, 0.291]], "relaxed_in": "r²SCAN+rVV10", "starting_structure": "a calculated one from the Alexandria database"}, "ground_state": {"method": "r²SCAN+rVV10", "program": "dft", "energy_above_hull_meV_per_atom": 26, "magnetic_order": "antiferromagnetic"}, "notes_on_the_results": {"notes": ["Electrons: 2.35 mₑ along b, 2.39 at 2° from a and 74 at 2° from the normal to the ab plane, with a harmonic mean of 3.49. Their density-of-states mass, with all bands and valleys, is 3.11 mₑ. At the edge's own wavevector, the next band of its spin lies 0.06 eV higher. Among the states within 0.1 eV of the edge, that vertical distance falls to zero.", "The gap of these bands, 0.43 eV, is well under HSE06's, 0.87, so their edges may be other states than the real ones, or have other shapes.", "The magnetic cell is twice as large as the crystal's primitive cell. That folds the bands, so the next band can be the same one, brought from another wavevector.", "The remaining notes are on the crystal's structure and ground state.", "In rougher runs, whose k-points may differ, another magnetic order lies only 0.9 meV per Np above the one that is given, and has a gap in r²SCAN+rVV10 that is about 0.3 eV wider."]}, "run_times": {"this_property": ["r²SCAN+rVV10 single point with band energies, 6 runs (16 atoms, 80 k-points, spin-polarised): from 2.5 min (bands at 39 k-points) to 11 min (bands at 320 k-points) on 16 vCPUs (Intel Xeon), summing to 36 min.", "BoltzTraP2, band interpolation and Boltzmann transport (16 atoms, 10 bands, 639 irreducible k-points): 23 s on 4 vCPUs (AMD EPYC).", "Together these used 9.6 vCPU-hours."]}}